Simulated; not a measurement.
{"formula": "CsLuMgSe3", "space_group": "Cmcm", "property": "electric field gradients and quadrupole couplings", "method": {"name": "r²SCAN+rVV10", "program": "dft", "known_error": "In our tests on 74 crystals, 83 quadrupole couplings of various elements lay typically 10% from the measured ones, and within 25% four times in five, though small ones can be far off."}, "notes": ["The gradients are for atoms at rest. Vzz is the tensor's principal value of largest size. A coupling is the size of eQVzz/h, for the isotope's tabulated quadrupole moment Q (Stone, IAEA, INDC(NDS)-0833, 2021). A site's number counts its element's sites in the structure's order.", "Spin–orbit coupling is left out, which can move the gradients at and beside Lu. In our tests it moved some heavy elements' by next to nothing, and Bi's in Bi₂Se₃ by over half.", "The remaining notes are on the crystal's structure and ground state.", "The gap in r²SCAN+rVV10 is typically 20 to 30% too narrow, by our tests."], "structure": {"cell": {"a": 4.164, "b": 15.82, "c": 10.932}, "sites": [["Cs", "4c", 0, 0.2604, 0.25], ["Lu", "4a", 0, 0, 0], ["Mg", "4c", 0, 0.5408, 0.25], ["Se", "4c", 0, 0.9465, 0.25], ["Se", "8f", 0, 0.3828, 0.5484]], "relaxed_in": "r²SCAN+rVV10", "starting_structure": "a calculated one, made by putting other elements into a structure from the Materials Project or the Crystallography Open Database and relaxing it with the learned potential PET-OMat"}, "values": {"sites": {"Cs": {"Vzz_1e21_V_per_m2": 6.32, "asymmetry": 0.01, "isotope": "133Cs", "quadrupole_coupling_size_MHz": 0.525, "highest_NQR_line_MHz": 0.112}, "Lu": {"Vzz_1e21_V_per_m2": 9.68, "asymmetry": 0.41, "isotope": "175Lu", "quadrupole_coupling_size_MHz": 817, "highest_NQR_line_MHz": 172}, "Mg": {"Vzz_1e21_V_per_m2": -1.2, "asymmetry": 0.18, "Vzz_axis": "along c", "isotope": "25Mg", "quadrupole_coupling_size_MHz": 5.77, "highest_NQR_line_MHz": 1.72}, "Se1": {"Vzz_1e21_V_per_m2": -2.02, "asymmetry": 0.47}, "Se2": {"Vzz_1e21_V_per_m2": 3.76, "asymmetry": 0.7}}}, "ground_state": {"method": "r²SCAN+rVV10", "program": "dft", "energy_above_hull_meV_per_atom": 11, "magnetic_order": "none"}, "run_times": {"this_property": ["r²SCAN+rVV10 single point with electric field gradients (12 atoms, 120 k-points): 22 s on 4 vCPUs (AMD EPYC)."]}}